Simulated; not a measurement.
{"material": "amorphous La₀.₈Sc₀.₂O₁.₅ on monolayer MoS₂", "family": "amorphous insulators on monolayer channels", "design": {"channel": "MoS2", "host": "La", "guest": "Sc", "share": 0.2, "nitrogen": 0}, "what": "one periodic stack of amorphous La₀.₈Sc₀.₂O₁.₅ and monolayer MoS₂, with two interfaces", "formula": "La32Mo12Sc8H8O64S24", "method": "A stack is periodic, with one perfect trigonal prismatic sheet of 12 formula units between the two faces of a film of the insulator. The film was melted and quenched alone by the learned potential PET-MAD, with every mass set to 25 u, and four hydrogens on each face, which extra anions balance (two H₂O in an oxide). Restraints kept it within 21 Å, the anions apart, and each hydrogen on an anion near its face. That potential, with D3's dispersion, laid the sheet on the film and set the stack's height. Then r²SCAN+rVV10 relaxed its atoms for up to about eight steps at Γ, and r²SCAN at one other k-point lined up the sheet and the film's middle by the potentials at their atoms. The insulator's edges are medians over 6 cells of the glass alone, which PET-MAD quenched and r²SCAN relaxed. They are from PBE0 with 1/ε∞ of exact exchange, in one snapshot of PET-MAD's zero-point and 300 K vibrations. The sheet is cut from the 2H crystal, as r²SCAN+rVV10 relaxes that. Its edges are the free sheet's in HSE06, each moved as spin–orbit coupling moves r²SCAN's. The code is our DFT code, but for the crystal, the spin–orbit shifts and the glass's ε∞, which are VASP's.", "check_against_measurements": {"summary": "This method failed its check, against 20 barriers for holes by photoemission on MoS₂ and WS₂ of one or more layers. A change of insulator was 1.31 eV off (root mean square), where 0.5 was allowed and predicting no change gives 1.28. The values were 1.0 eV off, and the worst, one each of TiO₂ and ZnO, 2.5 eV. Three changes of channel on silica were 0.95 eV off, against 0.57. Six conduction edges by internal photoemission were from 0.4 eV too low to 1.4 eV too high. These figures are from before hydrogen was tethered to the anions in the melt. The channel's gap, which the barrier for electrons subtracts, is unchecked, as are the density, the permittivity and the bonds.", "properties": {}}, "caveats": ["The barriers rest on the dipoles of the film's faces, which the potential and the assumed amount of hydrogen set, and the standard errors leave that out. The potential feels no long-range field, and nothing keeps a film unpolarised. So a stack's barriers are for the film's middle, between faces whose own can differ by 2 eV. An insulator that is grown on a sheet may meet it quite differently, and its screening of the sheet's gap isn't included.", "A stack has a gap if r²SCAN gives it over 0.3 eV at its one k-point. The others are averaged in, and the mean is unsound if they are the majority.", "By our own rule, a cell is partly crystallised if its cations' strongest Bragg peak is over half a perfect crystal's. Glassy ones have 0.15 to 0.4 of it, and some lie between.", "The hybrid's gaps of these glasses can miss those of real films by about 2 eV either way. Silica's is 9.9 eV against a measured 8.9 (Afanas'ev and Stesmans, 2000).", "The quick quench leaves defects in some films, such as molecules of water, or silicon with under four anions."], "this_stack": {"electron_barrier_ev": 3.877, "hole_barrier_ev": -0.639, "r2scan_gap_at_one_k_point_ev": 0.606}, "mean_of_all_stacks": {"electron_barrier_ev": 3.79, "hole_barrier_ev": -0.552, "percent_with_a_gap": 93.333}, "partly_crystallised": false, "strongest_bragg_peak_of_the_cations": 0.412, "closest_pair_across_without_hydrogen": {"atoms": "S–O", "angstrom": 2.7}, "hydrogens_on_no_anion": 0, "oxygens_with_two_or_more_hydrogens": 0, "quench_ps": 15.0, "structure_from_learned_potential": {"lattice_angstrom": [[11.0, 0.0, 0.0], [-5.5, 9.526, 0.0], [0.0, 0.0, 24.3]], "sites_fractional": [["Mo", 0.1675, 0.702, 0.0678], ["S", 0.8329, 0.3682, 0.0041], ["S", 0.8327, 0.3683, 0.1321], ["Mo", 0.3322, 0.0338, 0.0689], ["S", 0.0, 0.7015, 0.0037], ["S", 0.0003, 0.7051, 0.1305], ["Mo", 0.1636, 0.2017, 0.069], ["S", 0.8332, 0.8702, 0.0027], ["S", 0.8333, 0.8706, 0.1303], ["Mo", 0.3313, 0.5365, 0.0678], ["S", 0.0004, 0.2032, 0.004], ["S", 0.9973, 0.2016, 0.1325], ["Mo", 0.4996, 0.8707, 0.0669], ["S", 0.1647, 0.5342, 0.0044], ["S", 0.1655, 0.5356, 0.1325], ["Mo", 0.4992, 0.3677, 0.0685], ["S", 0.1675, 0.0373, 0.0045], ["S", 0.1648, 0.0346, 0.1325], ["Mo", 0.6667, 0.7027, 0.0666], ["S", 0.3317, 0.3691, 0.0057], ["S", 0.3332, 0.37, 0.1318], ["Mo", 0.8329, 0.0368, 0.0672], ["S", 0.4983, 0.7023, 0.0031], ["S", 0.5012, 0.7051, 0.1295], ["Mo", 0.6663, 0.2012, 0.0681], ["S", 0.3323, 0.8696, 0.0036], ["S", 0.334, 0.8678, 0.1321], ["Mo", 0.8324, 0.5347, 0.0678], ["S", 0.4974, 0.1994, 0.0052], ["S", 0.4999, 0.2018, 0.1328], ["Mo", 0.9991, 0.8699, 0.0669], ["S", 0.6648, 0.5337, 0.0038], ["S", 0.6654, 0.5356, 0.1317], ["Mo", 0.9996, 0.3683, 0.0684], ["S", 0.6665, 0.0369, 0.0033], ["S", 0.666, 0.035, 0.1315], ["O", 0.5972, 0.2955, 0.7241], ["O", 0.4067, 0.9385, 0.6657], ["La", 0.8748, 0.1249, 0.681], ["O", 0.614, 0.7824, 0.7487], ["La", 0.4648, 0.5596, 0.4188], ["O", 0.3442, 0.3161, 0.3868], ["La", 0.9178, 0.16, 0.5051], ["O", 0.0132, 0.4268, 0.5134], ["O", 0.2618, 0.3552, 0.5479], ["O", 0.3357, 0.5005, 0.7759], ["La", 0.5596, 0.1938, 0.6322], ["La", 0.5008, 0.9837, 0.4556], ["O", 0.648, 0.9266, 0.6519], ["O", 0.1498, 0.0373, 0.3322], ["La", 0.1183, 0.2483, 0.353], ["O", 0.562, 0.5809, 0.3292], ["O", 0.9516, 0.8049, 0.8747], ["La", 0.4691, 0.5726, 0.2452], ["La", 0.3072, 0.2163, 0.4724], ["Sc", 0.676, 0.7532, 0.6678], ["La", 0.7663, 0.222, 0.352], ["O", 0.9029, 0.7727, 0.3386], ["O", 0.8172, 0.2968, 0.6461], ["La", 0.8503, 0.4365, 0.7358], ["O", 0.3163, 0.023, 0.8647], ["La", 0.0736, 0.8579, 0.2757], ["O", 0.9442, 0.582, 0.2478], ["La", 0.8666, 0.1766, 0.826], ["O", 0.3623, 0.8041, 0.7746], ["O", 0.4408, 0.0092, 0.5477], ["La", 0.9904, 0.8892, 0.4241], ["O", 0.9887, 0.3273, 0.751], ["La", 0.3377, 0.2257, 0.8919], ["La", 0.7175, 0.8554, 0.329], ["Sc", 0.0965, 0.5462, 0.282], ["La", 0.7477, 0.5347, 0.3149], ["La", 0.8478, 0.7878, 0.7743], ["O", 0.9924, 0.696, 0.4685], ["O", 0.6418, 0.5953, 0.8236], ["La", 0.4712, 0.8277, 0.5862], ["O", 0.9959, 0.7392, 0.5987], ["La", 0.5091, 0.4512, 0.7354], ["La", 0.0826, 0.582, 0.4186], ["O", 0.3757, 0.2535, 0.7967], ["Sc", 0.393, 0.8172, 0.3001], ["O", 0.522, 0.9183, 0.3614], ["La", 0.1813, 0.8381, 0.5302], ["La", 0.5241, 0.4939, 0.5766], ["Sc", 0.534, 0.9092, 0.723], ["La", 0.2163, 0.5046, 0.7023], ["Sc", 0.2401, 0.5319, 0.5187], ["O", 0.2231, 0.9859, 0.4566], ["O", 0.2255, 0.6458, 0.5844], ["O", 0.701, 0.7756, 0.4237], ["La", 0.4046, 0.1798, 0.3335], ["O", 0.8747, 0.0881, 0.334], ["O", 0.777, 0.3315, 0.8255], ["Sc", 0.1998, 0.2112, 0.611], ["O", 0.6643, 0.9567, 0.5172], ["O", 0.1202, 0.9162, 0.756], ["O", 0.6897, 0.3945, 0.5672], ["O", 0.5641, 0.3156, 0.8859], ["La", 0.7683, 0.5196, 0.8732], ["O", 0.1641, 0.014, 0.6026], ["O", 0.0615, 0.5934, 0.6851], ["O", 0.9332, 0.6259, 0.7998], ["O", 0.7147, 0.7385, 0.585], ["O", 0.9151, 0.0341, 0.7746], ["Sc", 0.697, 0.8012, 0.5061], ["Sc", 0.9409, 0.8992, 0.5946], ["O", 0.228, 0.477, 0.4341], ["O", 0.909, 0.9199, 0.5108], ["O", 0.63, 0.2929, 0.3001], ["O", 0.2915, 0.5997, 0.2762], ["O", 0.5337, 0.4396, 0.4792], ["O", 0.346, 0.9657, 0.2651], ["La", 0.5376, 0.1571, 0.8089], ["O", 0.7447, 0.7089, 0.2453], ["O", 0.0148, 0.3961, 0.3346], ["O", 0.3135, 0.3133, 0.2708], ["O", 0.5473, 0.8101, 0.2624], ["O", 0.8891, 0.8999, 0.6744], ["La", 0.1737, 0.8013, 0.832], ["O", 0.9809, 0.1203, 0.5934], ["O", 0.4619, 0.5961, 0.6554], ["La", 0.7069, 0.378, 0.4705], ["O", 0.2682, 0.6724, 0.8797], ["O", 0.7298, 0.6112, 0.7043], ["O", 0.7552, 0.1895, 0.4458], ["O", 0.4145, 0.2927, 0.6331], ["La", 0.4708, 0.696, 0.828], ["O", 0.0975, 0.1721, 0.8616], ["O", 0.827, 0.4589, 0.3881], ["O", 0.2833, 0.7386, 0.474], ["O", 0.6268, 0.9886, 0.8591], ["O", 0.6798, 0.091, 0.7506], ["O", 0.1619, 0.7222, 0.3249], ["O", 0.1574, 0.2678, 0.683], ["O", 0.4706, 0.6478, 0.5178], ["O", 0.5068, 0.1898, 0.4222], ["La", 0.1545, 0.1428, 0.7619], ["La", 0.162, 0.8374, 0.6742], ["La", 0.9412, 0.5042, 0.5929], ["O", 0.0703, 0.1462, 0.4394], ["H", 0.2718, 0.2632, 0.2372], ["H", 0.7666, 0.7458, 0.2085], ["H", 0.3959, 0.0063, 0.2313], ["H", 0.9047, 0.554, 0.2115], ["H", 0.9517, 0.8515, 0.9081], ["H", 0.0409, 0.0741, 0.8718], ["H", 0.2383, 0.6267, 0.9148], ["H", 0.6062, 0.985, 0.8979]]}, "structure_after_r2scan": {"lattice_angstrom": [[11.0, 0.0, 0.0], [-5.5, 9.526, 0.0], [0.0, 0.0, 24.3]], "sites_fractional": [["Mo", 0.0998, 0.6854, 0.066], ["S", 0.7656, 0.3517, 0.0018], ["S", 0.767, 0.3536, 0.1313], ["Mo", 0.2654, 0.0177, 0.0684], ["S", 0.9323, 0.6845, 0.0019], ["S", 0.9326, 0.6868, 0.1291], ["Mo", 0.0986, 0.1857, 0.0666], ["S", 0.7656, 0.8531, 0.0011], ["S", 0.7662, 0.8542, 0.1297], ["Mo", 0.2662, 0.5201, 0.0656], ["S", 0.9326, 0.1865, 0.0018], ["S", 0.9322, 0.1859, 0.1309], ["Mo", 0.4324, 0.8535, 0.0665], ["S", 0.0985, 0.5188, 0.0014], ["S", 0.1006, 0.5194, 0.1306], ["Mo", 0.4325, 0.3516, 0.0662], ["S", 0.1016, 0.0203, 0.0024], ["S", 0.097, 0.018, 0.1315], ["Mo", 0.6, 0.6863, 0.0664], ["S", 0.2652, 0.3524, 0.0021], ["S", 0.2659, 0.3538, 0.1303], ["Mo", 0.766, 0.0202, 0.0661], ["S", 0.4339, 0.6876, 0.0017], ["S", 0.4323, 0.6865, 0.1298], ["Mo", 0.6003, 0.1866, 0.067], ["S", 0.266, 0.8538, 0.0022], ["S", 0.2647, 0.85, 0.1318], ["Mo", 0.7654, 0.5181, 0.0662], ["S", 0.4331, 0.1829, 0.0042], ["S", 0.4334, 0.1864, 0.132], ["Mo", 0.9319, 0.8527, 0.0656], ["S", 0.5987, 0.5185, 0.0018], ["S", 0.599, 0.5173, 0.1299], ["Mo", 0.9329, 0.3528, 0.0667], ["S", 0.5989, 0.0202, 0.0024], ["S", 0.5997, 0.0193, 0.1312], ["O", 0.6037, 0.2852, 0.7228], ["O", 0.4146, 0.9248, 0.6619], ["La", 0.8918, 0.1259, 0.6809], ["O", 0.629, 0.7889, 0.7473], ["La", 0.4907, 0.5677, 0.4194], ["O", 0.372, 0.3267, 0.3864], ["La", 0.9436, 0.1632, 0.5058], ["O", 0.0369, 0.4319, 0.5132], ["O", 0.2824, 0.3501, 0.546], ["O", 0.355, 0.5163, 0.7705], ["La", 0.581, 0.1929, 0.6288], ["La", 0.5289, 0.9902, 0.4553], ["O", 0.667, 0.9295, 0.6499], ["O", 0.1864, 0.0543, 0.3312], ["La", 0.1433, 0.2568, 0.3544], ["O", 0.5876, 0.5887, 0.3267], ["O", 0.972, 0.8021, 0.8809], ["La", 0.4953, 0.579, 0.2438], ["La", 0.3324, 0.2214, 0.4714], ["Sc", 0.6939, 0.7547, 0.6677], ["La", 0.7982, 0.243, 0.3519], ["O", 0.9287, 0.7961, 0.3311], ["O", 0.8381, 0.2998, 0.6472], ["La", 0.86, 0.4313, 0.7378], ["O", 0.3355, 0.0275, 0.8733], ["La", 0.1179, 0.8773, 0.2776], ["O", 0.9822, 0.6067, 0.2448], ["La", 0.8699, 0.1754, 0.828], ["O", 0.3961, 0.8526, 0.7798], ["O", 0.4713, 0.0229, 0.546], ["La", 0.0161, 0.8928, 0.4247], ["O", 0.9954, 0.3171, 0.7545], ["La", 0.3515, 0.2326, 0.8926], ["La", 0.7405, 0.8678, 0.3352], ["Sc", 0.1221, 0.5595, 0.2807], ["La", 0.7805, 0.5522, 0.314], ["La", 0.8624, 0.7895, 0.7752], ["O", 0.0225, 0.7051, 0.4692], ["O", 0.6569, 0.6131, 0.8313], ["La", 0.4883, 0.8234, 0.5839], ["O", 0.0206, 0.7443, 0.6006], ["La", 0.5112, 0.4386, 0.7266], ["La", 0.1157, 0.5915, 0.4208], ["O", 0.395, 0.2588, 0.8019], ["Sc", 0.4201, 0.8185, 0.2984], ["O", 0.5284, 0.8744, 0.3672], ["La", 0.2077, 0.8514, 0.5322], ["La", 0.5528, 0.4977, 0.5741], ["Sc", 0.5501, 0.9115, 0.7197], ["La", 0.2364, 0.5128, 0.6928], ["Sc", 0.2598, 0.5263, 0.521], ["O", 0.2538, 0.991, 0.456], ["O", 0.2453, 0.6158, 0.5936], ["O", 0.7351, 0.7751, 0.4249], ["La", 0.441, 0.2029, 0.3313], ["O", 0.8971, 0.1007, 0.3337], ["O", 0.7622, 0.3223, 0.8298], ["Sc", 0.224, 0.2138, 0.6117], ["O", 0.6886, 0.9587, 0.515], ["O", 0.1411, 0.9323, 0.7618], ["O", 0.7148, 0.398, 0.5669], ["O", 0.5754, 0.3506, 0.9168], ["La", 0.7758, 0.5262, 0.875], ["O", 0.1892, 0.0178, 0.6041], ["O", 0.0762, 0.5971, 0.6893], ["O", 0.946, 0.6258, 0.8024], ["O", 0.7404, 0.7435, 0.5859], ["O", 0.9268, 0.03, 0.7825], ["Sc", 0.7251, 0.8049, 0.5066], ["Sc", 0.9628, 0.9028, 0.5962], ["O", 0.2519, 0.4805, 0.4341], ["O", 0.9374, 0.9236, 0.5119], ["O", 0.6675, 0.3126, 0.2947], ["O", 0.3121, 0.617, 0.2608], ["O", 0.5611, 0.4411, 0.4775], ["O", 0.3925, 0.9828, 0.2666], ["La", 0.5353, 0.1358, 0.8032], ["O", 0.7567, 0.6723, 0.2269], ["O", 0.0486, 0.4105, 0.3337], ["O", 0.3363, 0.326, 0.2677], ["O", 0.583, 0.8184, 0.2613], ["O", 0.9092, 0.8994, 0.6774], ["La", 0.187, 0.8067, 0.8346], ["O", 0.0037, 0.1211, 0.5954], ["O", 0.4849, 0.5998, 0.6531], ["La", 0.7388, 0.3855, 0.4707], ["O", 0.2757, 0.6641, 0.8811], ["O", 0.7364, 0.607, 0.7069], ["O", 0.786, 0.1979, 0.4457], ["O", 0.4395, 0.2992, 0.6325], ["La", 0.4898, 0.7027, 0.8256], ["O", 0.1076, 0.1931, 0.8698], ["O", 0.8595, 0.4747, 0.3869], ["O", 0.3085, 0.737, 0.4856], ["O", 0.6386, 0.9858, 0.8635], ["O", 0.6947, 0.0926, 0.7492], ["O", 0.1965, 0.7338, 0.3254], ["O", 0.1854, 0.274, 0.6845], ["O", 0.4985, 0.649, 0.5168], ["O", 0.5468, 0.1961, 0.4131], ["La", 0.1614, 0.1565, 0.7669], ["La", 0.1762, 0.8428, 0.6787], ["La", 0.9664, 0.509, 0.5942], ["O", 0.095, 0.1479, 0.4395], ["H", 0.2838, 0.2695, 0.2367], ["H", 0.7797, 0.7674, 0.2166], ["H", 0.4576, 0.0367, 0.2377], ["H", 0.928, 0.5964, 0.2122], ["H", 0.9771, 0.8658, 0.9092], ["H", 0.052, 0.0941, 0.8787], ["H", 0.2141, 0.5693, 0.893], ["H", 0.5982, 0.9842, 0.8989]]}, "definitions": "The barrier for holes is the channel's valence edge less the insulator's, and that for electrons is the insulator's conduction edge less the channel's. By our own rule, the glass's valence edge passes over one filled level for every 20 anions, which in oxides usually puts it 0.2 to 0.7 eV under the highest, and with nitrogen can put it further. Its conduction edge passes over up to as many empty levels that are spread over fewer than ten atoms.", "run_times": ["r²SCAN and HSE06 on the channel in our DFT code, 2 runs (3 to 12 atoms): 8 to 30 s each on 16 vCPUs (AMD EPYC, Intel Xeon).", "melt, quench and vibrations of the glass with PET-MAD, 6 runs (100 atoms): 1,864 to 2,225 s each on 4 vCPUs (AMD EPYC).", "r²SCAN relaxation of the glass in our DFT code, 6 runs (100 atoms): 293 to 573 s each on 16 vCPUs (AMD EPYC, Intel Xeon).", "levels of the glass in our DFT code, once with HSE06 and twice with dielectric-dependent PBE0, 6 runs (100 atoms): 297 to 589 s each on 16 vCPUs (AMD EPYC, Intel Xeon).", "melt and quench of the film with PET-MAD, 16 runs (112 atoms): 805 to 1,923 s each on 4 vCPUs (AMD EPYC, Intel Xeon).", "relaxation of the sheet on the film with PET-MAD and D3, 16 runs (148 atoms): 328 to 541 s each on 4 vCPUs (AMD EPYC).", "r²SCAN+rVV10 relaxation of the stack in our DFT code, 15 runs (148 atoms): 87 to 281 s each on 16 vCPUs (AMD EPYC, Intel Xeon).", "r²SCAN+rVV10 relaxation of the stack in our DFT code, with no result as it stopped with an error, 2 runs: 368 to 501 s each on 16 vCPUs (AMD EPYC, Intel Xeon)."]}